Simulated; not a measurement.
{"material": "amorphous SiO₂/largely crystalline HfO₂ with an oxide layer of 50% Dy and 50% Pr", "family": "dipole layers between amorphous silica and largely crystalline hafnia", "design": {"dopant": "Pr", "codopant": "Dy", "share": 50}, "added_cations_1e14_per_cm2": {"Dy": 3.63, "Pr": 3.63}, "method": "Learned potentials made this structure. NEP89 quenched the two films, and PET-MAD relaxed them, and then, with every mass set to 25 u, melted the middle of the stack at 5000 K, held it at 3200 K for 4.5 ps, cooled it to 1400 K in 9 ps and then to 100 K, and relaxed it. r²SCAN in our DFT code at 500 eV (PAW, Γ point, dipole correction) then relaxed it for up to 12 steps, towards 0.12 eV/Å. Atoms tagged 0 stayed where the potentials put them, and those tagged 2 moved as one body. The undoped stacks' and crystalline oxides' values were calculated beforehand in our DFT code, with the same PAW files. A threshold shift is the vacuum step of a blank, which is the same stack with a layer of HfO₂, less this stack's. The learned potential is poor for open 4f shells, so it melted Y in place of Dy, and only the DFT relaxation tells the two apart. There Dy is trivalent, with its 4f electrons held in the core, so their levels are left out of the gap. The learned potential is poor for open 4f shells, so it melted La in place of Pr, and only the DFT relaxation tells the two apart. There Pr is trivalent, with its 4f electrons held in the core, so their levels are left out of the gap.", "check_against_measurements": "This method missed its check: for six elements, differences between mean shifts were 0.32 V off, where 0.25 was allowed and predicting no change gives 0.44. That supports a large change's direction, and not its size. The other quantities are unchecked. Measured with Dy alone, in other stacks: about −0.25 V from a 1 nm cap, of which an unknown share reached the interface (Van Elshocht et al., Journal of Vacuum Science and Technology B 27, 209, 2009). No measured shift was compared for Pr.", "limits": "There is no silicon channel, gate metal or fixed charge, and the layer was put at the interface by hand. The potentials have no explicit long-range electrostatics. PET-MAD's energies favour large dipoles more than r²SCAN's do, so it probably exaggerates differences between layers. The slab's free faces can set its gap. The melt's height is fixed by an assumed volume for each oxide, which the added thickness mostly repeats.", "note": "This is one small glass. Its step scatters from glass to glass by 0.6 to 1.2 V, depending on the layer, so only the mean of many is a prediction. A state's shares are as our DFT code divides it among the atoms, and another division would give other shares.", "caution": "Some of these results are doubtful; see the notes after them.", "zero_of_the_shifts": "The blank only adds HfO₂ to HfO₂, which should shift nothing, yet its vacuum step lies 0.26 ± 0.05 V from that of the stack with no layer, for an unknown cause. So the zero of these shifts is unsure by about that much, and those from the blank were mostly more negative than the measured ones.", "threshold_shift_of_all_cells_V": {"mean": -0.549, "standard_error": 0.068, "cells": 128, "mean_from_the_stack_with_no_layer": -0.284}, "r2SCAN": {"vacuum_step_hafnia_less_silica_eV": -1.967, "slab_gap_eV": 3.988, "highest_filled_state_shares": {"Si": 0.01, "O": 0.94, "Hf": 0.01, "Dy": 0.02, "Pr": 0.02}, "lowest_empty_state_shares": {"Si": 0.0, "O": 0.4, "Hf": 0.59, "Dy": 0.0, "Pr": 0.01}, "threshold_shift_V": 0.362, "largest_force_left_eV_per_angstrom": 0.091, "dopants": {"Dy": {"effective_coordination_number": 5.0, "oxygen_bond_angstrom": 2.261, "share_of_its_oxygens_on_Si": 0.71, "share_of_its_oxygens_on_Hf": 0.24}, "Pr": {"effective_coordination_number": 5.3, "oxygen_bond_angstrom": 2.394, "share_of_its_oxygens_on_Si": 0.6, "share_of_its_oxygens_on_Hf": 0.4}}, "Si_O_Si_bridges": 38, "oxygens_on_one_Si": 20, "O_O_bonds": 0}, "structure_from_the_learned_potentials": {"cell_angstrom": [10.5, 10.5, 30.0], "elements": "Si Si O O Si O O Si O Si Si Si O O O O Si Si O O O O Si O O O O O Si O Si O O O O O Si O Si O Si O O O O O O O O O Si O Si Si Si Si O Si O O O O O Si Si O O O O O O Si O Hf O Hf O O O O O O O O O Hf O Hf Hf O O O O O O Hf Hf O Hf Hf O O O O O O Hf Hf O Hf Hf Hf O O Hf O Hf O O Hf O Hf O O Hf Hf O Hf O O O O O O Hf O O O O Hf O Hf O O Dy O O O O O Pr O O O Dy O Dy Dy Pr O O Pr O Pr", "tags": "01100001000110100010110101011010010101101011100000010111000111101101010122212111112121121221121211112112222111212221222222221211222111221122111111111111111111111111", "positions_angstrom": [[4.136, 7.156, 6.632], [7.876, 10.198, 13.072], [7.631, 8.484, 16.745], [8.192, 3.64, 8.95], [0.783, 10.255, 6.284], [3.46, 0.611, 9.316], [5.888, 6.121, 8.85], [4.627, 6.064, 11.838], [10.328, 5.417, 8.229], [1.398, 2.364, 6.777], [1.23, 7.497, 6.203], [6.852, 3.367, 16.367], [7.698, 10.24, 14.725], [1.045, 3.868, 6.353], [1.021, 0.108, 10.039], [9.166, 0.664, 9.149], [3.33, 0.616, 7.708], [4.938, 7.411, 9.247], [5.073, 6.685, 13.232], [4.761, 0.127, 7.169], [6.484, 9.767, 12.436], [6.37, 2.617, 17.742], [5.347, 4.935, 7.828], [2.318, 1.282, 11.867], [4.253, 4.158, 8.738], [8.456, 3.065, 16.247], [7.31, 9.97, 7.385], [1.342, 6.21, 10.159], [1.525, 5.541, 11.623], [4.71, 5.647, 6.513], [9.69, 2.147, 12.614], [0.608, 2.029, 8.158], [0.932, 1.259, 5.648], [2.882, 9.369, 11.448], [3.703, 7.352, 8.191], [3.41, 3.236, 10.931], [5.804, 9.42, 7.453], [0.27, 1.78, 13.725], [9.484, 2.958, 17.521], [8.168, 1.87, 7.003], [0.047, 1.334, 9.557], [9.794, 10.191, 6.88], [6.392, 4.903, 16.422], [9.178, 9.298, 12.784], [5.456, 4.788, 11.214], [0.265, 6.257, 5.76], [1.03, 7.616, 7.832], [5.348, 8.243, 6.385], [2.071, 10.156, 7.302], [5.714, 8.797, 8.957], [7.937, 3.423, 7.377], [10.114, 2.128, 10.933], [8.584, 0.428, 7.627], [2.567, 0.207, 10.637], [4.762, 3.595, 10.205], [2.475, 2.888, 12.176], [6.418, 3.913, 7.2], [10.377, 4.962, 6.666], [2.784, 7.264, 5.775], [4.652, 7.331, 10.816], [6.069, 2.552, 15.183], [8.308, 1.23, 12.527], [0.392, 3.356, 16.841], [0.256, 6.779, 8.997], [5.011, 1.37, 15.558], [9.787, 7.698, 9.844], [2.973, 2.084, 7.079], [0.658, 6.341, 12.717], [0.846, 8.879, 5.433], [1.226, 3.948, 11.883], [8.918, 4.305, 6.422], [6.725, 9.432, 15.729], [3.521, 0.357, 24.503], [10.14, 7.355, 23.04], [6.007, 2.105, 22.74], [9.355, 7.291, 16.769], [6.004, 5.604, 22.747], [4.704, 7.401, 20.75], [7.605, 7.222, 20.058], [7.168, 9.757, 19.338], [9.706, 0.411, 20.777], [3.669, 1.946, 16.279], [0.755, 9.103, 22.747], [7.134, 4.461, 20.573], [0.753, 5.606, 22.753], [8.782, 5.494, 20.274], [4.561, 9.481, 18.752], [2.228, 2.106, 24.132], [0.778, 0.283, 18.829], [8.769, 3.854, 24.508], [8.73, 2.11, 22.544], [8.822, 3.787, 18.763], [4.783, 5.338, 18.863], [3.483, 2.112, 22.548], [6.886, 1.861, 20.088], [10.14, 3.855, 23.037], [2.424, 8.756, 16.636], [1.618, 2.212, 19.21], [8.668, 8.948, 20.366], [8.823, 2.234, 20.334], [6.005, 9.104, 22.744], [9.598, 6.271, 18.449], [9.912, 3.86, 20.984], [3.481, 9.103, 22.551], [3.518, 3.854, 24.506], [8.727, 5.604, 22.551], [2.226, 5.604, 24.136], [3.458, 5.764, 20.421], [4.3, 2.158, 18.975], [5.781, 3.668, 19.43], [2.226, 9.103, 24.135], [0.865, 7.247, 19.193], [8.769, 0.358, 24.498], [8.768, 7.355, 24.51], [7.475, 9.103, 24.132], [4.606, 0.375, 20.864], [10.143, 0.355, 23.031], [6.328, 3.854, 24.557], [3.478, 5.604, 22.55], [7.477, 2.106, 24.128], [3.518, 7.354, 24.505], [4.893, 0.356, 23.033], [6.33, 0.357, 24.558], [1.078, 3.853, 24.564], [3.104, 1.865, 20.532], [7.475, 5.604, 24.135], [3.883, 7.456, 16.971], [3.371, 9.103, 20.399], [1.08, 0.356, 24.558], [1.078, 7.357, 24.567], [6.327, 7.355, 24.56], [9.086, 3.637, 12.747], [1.969, 5.434, 19.07], [10.006, 9.017, 18.874], [4.89, 3.854, 23.032], [8.729, 9.101, 22.549], [4.25, 3.819, 20.902], [10.037, 7.237, 20.859], [0.755, 2.107, 22.744], [4.89, 7.353, 23.034], [5.613, 8.502, 15.081], [5.792, 0.608, 18.843], [2.2, 7.38, 20.731], [2.041, 8.908, 18.767], [7.743, 3.162, 10.884], [9.407, 6.053, 15.378], [5.885, 0.215, 16.574], [5.868, 2.47, 10.218], [0.817, 7.614, 16.898], [9.582, 1.511, 18.354], [5.881, 7.56, 18.511], [4.474, 0.576, 14.269], [2.483, 4.908, 15.825], [1.525, 0.177, 16.944], [4.619, 9.094, 13.162], [3.084, 5.663, 12.032], [2.432, 3.616, 17.55], [2.214, 1.004, 14.711], [0.362, 4.539, 14.532], [2.009, 0.143, 20.56], [2.542, 9.246, 14.715], [4.494, 5.889, 15.4], [2.786, 2.999, 13.723], [0.34, 8.497, 11.684]]}, "structure_after_r2SCAN": {"cell_angstrom": [10.5, 10.5, 30.0], "elements": "Si Si O O Si O O Si O Si Si Si O O O O Si Si O O O O Si O O O O O Si O Si O O O O O Si O Si O Si O O O O O O O O O Si O Si Si Si Si O Si O O O O O Si Si O O O O O O Si O Hf O Hf O O O O O O O O O Hf O Hf Hf O O O O O O Hf Hf O Hf Hf O O O O O O Hf Hf O Hf Hf Hf O O Hf O Hf O O Hf O Hf O O Hf Hf O Hf O O O O O O Hf O O O O Hf O Hf O O Dy O O O O O Pr O O O Dy O Dy Dy Pr O O Pr O Pr", "tags": "01100001000110100010110101011010010101101011100000010111000111101101010122212111112121121221121211112112222111212221222222221211222111221122111111111111111111111111", "positions_angstrom": [[4.136, 7.156, 6.632], [7.794, 10.344, 12.821], [7.514, 8.686, 16.524], [8.192, 3.64, 8.95], [0.783, 10.255, 6.284], [3.46, 0.611, 9.316], [5.888, 6.121, 8.85], [4.649, 6.073, 11.813], [10.328, 5.417, 8.229], [1.398, 2.364, 6.777], [1.23, 7.497, 6.203], [6.691, 3.53, 16.028], [7.595, 10.393, 14.47], [1.045, 3.868, 6.353], [0.987, 0.104, 10.002], [9.166, 0.664, 9.149], [3.33, 0.616, 7.708], [4.938, 7.411, 9.247], [5.166, 6.734, 13.153], [4.761, 0.127, 7.169], [6.426, 9.835, 12.19], [6.212, 2.783, 17.406], [5.347, 4.935, 7.828], [2.246, 1.326, 11.814], [4.253, 4.158, 8.738], [8.3, 3.258, 15.899], [7.31, 9.97, 7.385], [1.41, 6.283, 10.119], [1.566, 5.627, 11.584], [4.71, 5.647, 6.513], [9.613, 2.24, 12.485], [0.608, 2.029, 8.158], [0.932, 1.259, 5.648], [2.815, 9.391, 11.401], [3.703, 7.352, 8.191], [3.352, 3.27, 10.881], [5.804, 9.42, 7.453], [0.143, 1.858, 13.63], [9.301, 3.172, 17.194], [8.168, 1.87, 7.003], [0.026, 1.356, 9.539], [9.794, 10.191, 6.88], [6.212, 5.054, 16.123], [9.144, 9.514, 12.585], [5.454, 4.78, 11.182], [0.265, 6.257, 5.76], [1.03, 7.616, 7.832], [5.348, 8.243, 6.385], [2.071, 10.156, 7.302], [5.714, 8.797, 8.957], [7.937, 3.423, 7.377], [10.161, 2.191, 10.883], [8.584, 0.428, 7.627], [2.518, 0.238, 10.602], [4.727, 3.568, 10.186], [2.388, 2.945, 12.103], [6.418, 3.913, 7.2], [10.377, 4.962, 6.666], [2.784, 7.264, 5.775], [4.601, 7.342, 10.799], [5.926, 2.707, 14.839], [8.179, 1.404, 12.328], [0.228, 3.573, 16.567], [0.256, 6.779, 8.997], [4.894, 1.508, 15.241], [9.752, 7.653, 9.844], [2.973, 2.084, 7.079], [0.708, 6.458, 12.661], [0.846, 8.879, 5.433], [1.184, 4.054, 11.805], [8.918, 4.305, 6.422], [6.627, 9.615, 15.49], [3.349, 0.634, 24.144], [9.968, 7.632, 22.68], [5.835, 2.383, 22.38], [9.261, 7.523, 16.497], [5.832, 5.882, 22.387], [4.561, 7.721, 20.396], [7.452, 7.436, 19.699], [6.902, 9.967, 19.037], [9.517, 0.664, 20.422], [3.575, 2.024, 16.028], [0.583, 9.38, 22.388], [7.036, 4.581, 20.307], [0.581, 5.883, 22.394], [8.607, 5.738, 19.945], [4.267, 9.792, 18.332], [2.056, 2.383, 23.772], [0.563, 0.506, 18.548], [8.597, 4.131, 24.149], [8.558, 2.388, 22.185], [8.596, 4.024, 18.403], [4.768, 5.645, 18.573], [3.311, 2.389, 22.188], [6.7, 2.075, 19.745], [9.968, 4.132, 22.677], [2.345, 8.978, 16.461], [1.413, 2.441, 18.902], [8.469, 9.193, 20.0], [8.619, 2.516, 19.997], [5.833, 9.381, 22.385], [9.492, 6.46, 18.151], [9.781, 4.128, 20.624], [3.309, 9.38, 22.192], [3.346, 4.132, 24.147], [8.555, 5.881, 22.192], [2.054, 5.881, 23.777], [3.367, 6.025, 20.057], [4.11, 2.473, 18.635], [5.666, 3.918, 19.082], [2.054, 9.381, 23.775], [0.727, 7.427, 18.896], [8.597, 0.635, 24.139], [8.596, 7.632, 24.15], [7.303, 9.38, 23.773], [4.423, 0.643, 20.499], [9.971, 0.632, 22.672], [6.156, 4.131, 24.198], [3.306, 5.881, 22.19], [7.305, 2.383, 23.769], [3.346, 7.631, 24.145], [4.721, 0.633, 22.674], [6.158, 0.634, 24.198], [0.906, 4.13, 24.204], [2.923, 2.127, 20.191], [7.303, 5.881, 23.775], [3.718, 7.607, 16.816], [3.176, 9.363, 20.064], [0.908, 0.633, 24.198], [0.906, 7.634, 24.208], [6.155, 7.633, 24.201], [9.054, 3.751, 12.637], [1.883, 5.64, 18.748], [9.779, 9.24, 18.506], [4.718, 4.132, 22.673], [8.557, 9.378, 22.19], [4.134, 4.09, 20.553], [9.876, 7.504, 20.526], [0.583, 2.384, 22.385], [4.718, 7.63, 22.674], [5.494, 8.653, 14.926], [5.58, 0.876, 18.492], [2.067, 7.599, 20.415], [1.792, 9.154, 18.531], [7.607, 3.392, 10.892], [9.272, 6.263, 15.139], [5.801, 0.41, 16.278], [5.832, 2.454, 10.222], [0.726, 7.827, 16.64], [9.384, 1.745, 18.036], [5.709, 7.9, 18.19], [4.376, 0.673, 13.98], [2.341, 5.062, 15.569], [1.366, 0.396, 16.679], [4.574, 9.171, 12.964], [3.113, 5.674, 12.065], [2.301, 3.741, 17.246], [2.073, 1.076, 14.518], [0.223, 4.671, 14.348], [1.83, 0.408, 20.261], [2.461, 9.347, 14.529], [4.333, 6.08, 15.226], [2.672, 3.064, 13.645], [0.33, 8.561, 11.606]]}, "notes_on_the_results": {"known_limit": "Where our DFT code holds a lanthanide's 4f shell in the core, it uses pslibrary's PAW files with an added f projector. That projector was set by agreement with VASP, so a repeat in VASP isn't wholly independent. "}, "run_times": ["melt and quench of 2 cells with the learned potential PET-MAD, 64 runs (164 atoms): 3,172 to 6,674 s each on 4 vCPUs (AMD EPYC, Intel Xeon).", "r²SCAN relaxation in our DFT code, 128 runs (164 atoms): 151 to 1,107 s each on 16 vCPUs (AMD EPYC, Intel Xeon).", "HSE06 single point in our DFT code, 4 runs (164 atoms): 592 to 872 s each on 16 vCPUs (AMD EPYC, Intel Xeon)."]}